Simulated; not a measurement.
{"formula": "Ba2As6O11", "space_group": "P1", "property": "Seebeck coefficient against doping and temperature", "of": {"carriers": "electrons"}, "method": {"name": "Boltzmann equation at a constant relaxation time, on r²SCAN's bands with spin–orbit coupling", "program": "The DFT code and BoltzTraP2 26.3.1", "known_error": "In our only tests with gaps over 1 eV in r²SCAN, on three oxides and TiCoSb, whose gaps reach 2.2 eV, it fell short of all 14 measured coefficients, typically by a third. Our checks add no k-points between the lines that a note describes, so a value can occasionally be off by several times what they show, above all where many bands cross near an edge, as in a supercell."}, "notes": ["Each mass is that of one parabolic band with as many electrons and the same conductivity or Seebeck coefficient.", "While one sign of carrier conducts, the coefficient depends on how the relaxation time changes with energy, and not on its length. The second set of values has scattering in proportion to the density of states, which in doped crystals missed measurements by more, nearly always falling short, and sometimes had the wrong sign.", "The highest power factor is sought among the dopings of 10¹⁷ to 10²¹ per cm³ that give the coefficient the carriers' own sign, and leave the Fermi level within 0.5 eV of the gap.", "Doping only moves the Fermi level in the static crystal's bands, which is crude at 10²¹ per cm³. Phonon drag and polarons are left out, and whether the crystal can be so doped or so heated isn't calculated.", "The remaining notes are on the crystal's structure and ground state.", "The gap in r²SCAN is typically 20 to 30% too narrow, by our tests."], "caution": "Some of these results are doubtful; see the notes after them.", "structure": {"cell": {"a": 5.278, "b": 7.129, "c": 9.105, "alpha": 71.04, "beta": 86.42, "gamma": 82.83}, "sites": [["Ba", "1a", 0, 0, 0], ["Ba", "1a", 0.4692, 0.6168, 0.8624], ["As", "1a", 0.0404, 0.897, 0.5439], ["As", "1a", 0.4887, 0.7026, 0.3467], ["As", "1a", 0.499, 0.1804, 0.2658], ["As", "1a", 0.507, 0.166, 0.7059], ["As", "1a", 0.969, 0.4379, 0.1805], ["As", "1a", 0.9818, 0.4286, 0.6164], ["O", "1a", 0.1142, 0.9579, 0.7], ["O", "1a", 0.2365, 0.71, 0.2395], ["O", "1a", 0.2379, 0.2655, 0.1332], ["O", "1a", 0.2361, 0.3325, 0.7545], ["O", "1a", 0.3532, 0.7672, 0.5164], ["O", "1a", 0.5249, 0.9853, 0.881], ["O", "1a", 0.597, 0.9484, 0.2354], ["O", "1a", 0.7231, 0.3052, 0.1222], ["O", "1a", 0.7378, 0.3207, 0.753], ["O", "1a", 0.9052, 0.6612, 0.6535], ["O", "1a", 0.964, 0.62, 0.0066]], "relaxed_in": "r²SCAN", "starting_structure": "a calculated one from the Alexandria database"}, "values": {"net_doping_per_cm3": [1e+18, 1e+19, 1e+20, 1e+21], "seebeck_coefficient_microvolt_per_K": {"300 K": [-695, -496, -298, -100], "600 K": [-736, -538, -339, -134], "900 K": [-758, -560, -361, -158]}, "seebeck_coefficient_with_scattering_by_density_of_states_microvolt_per_K": {"300 K": [-691, -492, -294, -93], "600 K": [-726, -528, -329, -121], "900 K": [-746, -548, -348, -144]}, "seebeck_coefficient_by_axis_microvolt_per_K": {"best conducting": {"300 K": [-693, -494, -296, -97], "600 K": [-731, -533, -334, -127], "900 K": [-749, -551, -352, -146]}, "second": {"300 K": [-702, -504, -305, -108], "600 K": [-744, -546, -347, -142], "900 K": [-768, -569, -370, -168]}, "third": {"300 K": [-705, -506, -310, -144], "600 K": [-826, -628, -431, -243], "900 K": [-875, -676, -478, -279]}}, "conductivity_over_relaxation_time_1e18_per_ohm_m_s": {"300 K": [0.0069, 0.069, 0.69, 6.7], "600 K": [0.0061, 0.061, 0.6, 5.5], "900 K": [0.005, 0.05, 0.49, 4.4]}, "conductivity_over_relaxation_time_by_axis_1e18_per_ohm_m_s": {"best conducting": {"300 K": [0.017, 0.17, 1.6, 16], "600 K": [0.014, 0.14, 1.4, 13], "900 K": [0.011, 0.11, 1.1, 9.7]}, "second": {"300 K": [0.0039, 0.039, 0.39, 4.0], "600 K": [0.0037, 0.037, 0.36, 3.4], "900 K": [0.0031, 0.031, 0.31, 2.8]}, "third": {"300 K": [0.00035, 0.0035, 0.035, 0.35], "600 K": [0.00045, 0.0045, 0.046, 0.53], "900 K": [0.00061, 0.0061, 0.062, 0.69]}}, "fermi_level_above_the_conduction_band_bottom_eV": {"300 K": [-0.16, -0.1, -0.03, 0.06], "600 K": [-0.35, -0.23, -0.11, 0.04], "900 K": [-0.56, -0.38, -0.2, 0.0]}, "conductivity_mass_in_electron_masses": {"300 K": [4.1, 4.1, 4.1, 4.2], "600 K": [4.6, 4.6, 4.7, 5.1], "900 K": [5.7, 5.7, 5.7, 6.4]}, "seebeck_mass_in_electron_masses": {"300 K": [4.8, 4.7, 4.6, 3.6], "600 K": [3.3, 3.3, 3.2, 2.6], "900 K": [2.6, 2.6, 2.6, 2.2]}, "highest_power_factor_over_relaxation_time_1e10_W_per_m_K2_s": {"300 K": 8.7, "600 K": 11, "900 K": 12}, "doping_at_that_power_factor_per_cm3": {"300 K": 4e+20, "600 K": 5e+20, "900 K": 7e+20}, "seebeck_coefficient_at_that_power_factor_microvolt_per_K": {"300 K": -172, "600 K": -190, "900 K": -196}, "gap_of_these_bands_eV": 3.69}, "ground_state": {"method": "r²SCAN", "program": "dft", "energy_above_hull_meV_per_atom": 0, "magnetic_order": "none"}, "notes_on_the_results": {"notes": ["The bands have a gap of 3.69 eV, against a gap of 3.69 eV without spin–orbit coupling.", "Within 0.3 eV of their bottom, the conduction bands have minima at Γ (one valley), at a point near k = (0.28, 0.4, −0.06) (2 valleys, in one spin–orbit branch, 0.27 eV higher), at Γ (one valley, 0.28 eV higher) and at a point near k = (0.28, 0.43, −0.04) (2 valleys, in one spin–orbit branch, 0.29 eV higher). Here k is in the reciprocal axes of the conventional cell. Valleys with a barrier of under 15 meV between them count as one. Where the coupling parts the spins, a valley that is named for a point may lie beside it. Where two bands cross, the interpolation can make the crossing look like a valley.", "The sums count the calculated bands' states within 1.2 eV of the band edges, with BoltzTraP2's limit on the Fermi function's argument (fd._FD_XMAX) set to 60. For the second set, our script finds the mean squared velocity at each energy in bins of 0.005 meV, on up to eight randomly shifted k-meshes.", "BoltzTraP2 interpolated the bands from 537 k-points that symmetry leaves distinct, and misses further points near the edges by about 1 meV. The crystal's lattice planes lie up to 8.6 Å apart, so each k-point near a band edge was put on a line of 16 across the zone, at right angles to those planes. As a check, the sums were repeated with lines of half as many, and with a Fourier series that is smoother from one line to the next, each time with other random shifts. That changes the given tables of Seebeck coefficients and conductivities by 2% or less, with a coefficient's size taken as at least 86 μV/K and at most 500.", "The values without an axis are for grains of all orientations side by side. In so low a symmetry the axes are the conductivity's principal ones, which are found anew at each doping and temperature. It can conduct under 5% as well along the third as it does at best, so the coefficient there is of little use."]}, "run_times": {"this_property": ["r²SCAN+SOC single point with band energies, 2 runs (19 atoms, 36 k-points): 83 s (bands at 71 k-points) and 3.0 min (bands at 162 k-points) on 16 vCPUs.", "r²SCAN+SOC single point with band energies, 2 runs (19 atoms, 36 k-points, bands at 175 k-points): 4.7 to 5.7 min each on 16 vCPUs (Intel Xeon).", "BoltzTraP2, band interpolation and Boltzmann transport, 3 runs (19 atoms, 24 bands): from 27 s (269 irreducible k-points) to 35 s (537 irreducible k-points) on 4 vCPUs (AMD EPYC), summing to 97 s.", "BoltzTraP2, band interpolation and search for valleys (19 atoms, 24 bands, 193 irreducible k-points): 2 s on 4 vCPUs (AMD EPYC).", "Together these used 4.0 vCPU-hours."]}}